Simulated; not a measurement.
{"formula": "PdAl", "space_group": "Pm-3m", "property": "relaxed structure and ground state", "method": {"name": "r²SCAN", "program": "dft", "in_general": "The crystal is relaxed with density functional theory in a plane-wave PAW code, using r²SCAN, a meta-GGA functional, with spin. DFT starts from a learned potential's guess (PET-MAD or PET-OMat) where that lies near the starting structure, and from the starting structure too where the guess goes far. A few collinear magnetic orders are tried wherever a moment survives, and the relaxation keeps the starting symmetry unless such an order lowers it. All this is at 0 K, for perfectly ordered crystals, without zero-point energy, spin–orbit coupling, a Hubbard U or long-range dispersion forces."}, "structure": {"cell": {"a": 3.052}, "sites": [["Pd", "1a", 0, 0, 0], ["Al", "1b", 0.5, 0.5, 0.5]], "relaxed_in": "r²SCAN", "starting_structure": "a calculated one from the Materials Project", "before_relaxation": {"space_group": "Pm-3m", "cell": {"a": 3.051}, "sites": [["Pd", "1a", 0, 0, 0], ["Al", "1b", 0.5, 0.5, 0.5]]}}, "values": {"volume_Å3_per_atom": 14.21, "density_g_per_cm3": 7.8, "formation_energy_eV_per_atom": -0.892, "cohesive_energy_eV_per_atom": 4.74, "band_gap_eV": 0.0, "magnetic_order": "none"}, "notes_on_the_results": {"notes": ["Relaxed PdAl: space group Pm-3m, 2 atoms in the primitive cell, 14.21 Å³ per atom, 7.80 g/cm³", "Neighbours: Pd has 8 Al at 2.64 Å and 6 Pd at 3.05 Å. Al has 8 Pd at 2.64 Å and 6 Al at 3.05 Å.", "Formation energy: −0.892 eV per atom, from fcc Pd (space group Fm-3m, ferromagnetic in r²SCAN, unlike the real metal; the moments lower it by about 10 meV per atom) and fcc Al (space group Fm-3m).", "Magnetism: no moments. No lower state came from starting with parallel spins.", "Band gap (r²SCAN): none, so it is a metal. The density of states at the Fermi level, averaged over about 0.1 eV, is 0.30 per eV per atom."]}, "run_times": {"this_calculation": ["r²SCAN single point, 4 runs (2 atoms): from 3 s to 7 s (both of those: 2,048 k-points, spin-polarised, light settings) on 4 vCPUs, summing to 18 s.", "r²SCAN relaxation, 2 runs (2 atoms): 3 s (3,456 k-points, 2 steps) and 9 s (8,788 k-points, 5 steps) on 4 vCPUs.", "r²SCAN single point with band energies (2 atoms, 1,458 k-points, bands at 248 k-points): 4 s on 4 vCPUs (AMD EPYC 9R45).", "Together these used 2.3 vCPU-minutes."]}}